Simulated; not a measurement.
{"material": "Ti₃Sb on 4H-SiC(0001)", "family": "contacts to silicon carbide", "design": {"semiconductor": "4H-SiC", "face": "(0001)", "contact": "Ti3Sb"}, "name": "Ti₃Sb on 4H-SiC(0001)", "semiconductor": "4H-SiC", "semiconductor_face": "(0001)", "contact": "Ti3Sb", "contact_structure": "relaxed from COD 1531827", "contact_space_group": "Pm-3n", "spin": "none, so any magnetic order is left out", "terminating_element": null, "segregated_element": null, "method": "Periodic cells of alternating semiconductor and contact, each with two interfaces and its own orientation of the contact, which takes the strain. The learned potential PET-MAD chose each cell's endings and arrangement. Our DFT code then relaxed all but the semiconductor's middle in r²SCAN (PAW, 480 eV). A barrier joins r²SCAN's Fermi level to the bulk's HSE06 band edges through the electrostatic potential in that middle, with spin–orbit coupling in the valence edge. It is the named face's, and the interface energy is the mean of that face's and the opposite one's. The interface energy is against the bulk semiconductor and the strained contact, whose strain energy is the learned potential's, at the chemical potentials given, which are in the middle of any range that is left free, and against the pure element for any added atoms. That with no reservoir has each cell at the potentials that favour it least, of those that the two crystals allow. A relaxation has settled once its forces are under 0.12 eV/Å and the next step promises under 0.03 eV, or once they are under 0.35 eV/Å and two steps have gained under 0.03 eV.", "check_against_measurements": {"summary": "This method failed its comparison with measurements on such contacts. Against 8 published barriers of cleanly laid or reacted contacts on bare 6H-SiC, it was 0.39 eV off (root mean square), and 0.18 eV too high on average. Seven more, on oxygen-covered 3C-SiC, were 0.71 eV too low. Over all 15, the difference between two contacts was 0.51 eV off, which is worse than the 0.41 eV of predicting none, and had the right sign in only 12 of 23 pairs that differ by 0.2 eV or more. Most compounds, and interface energies, are unchecked. The calculated gaps are 0.11 to 0.14 eV under the measured ones in Hara's thesis (Kyoto University). So these values are this method's, and aren't known to be a real contact's.", "properties": {}}, "notes": ["with one cell, the barrier is that of the arrangement found, and another search could give a different one", "on this polar face the barrier is rough, as the potential's slope in the semiconductor's middle is followed in a straight line to the face", "every interface is clean and at 0 K; the search lets the outer 3 to 4 Å of each crystal mix, which for a reactive metal can take up most or all of the contact, as that may be only 11 Å thick", "the search is short and can miss the lowest arrangement, and the barriers have no image lowering or band bending", "the k-mesh is shifted to leave out the zone's centre, so states at a band's very edge aren't sampled; a negative barrier means that the Fermi level lies in the band, and its size is rough", "VASP supplied the band edges' small steps from the k-mesh to the true extrema, and the spin–orbit shift", "the search could add or remove outer atoms, so the element that meets the contact needn't be the one that usually ends this face"], "electron_barrier_eV": 0.96, "hole_barrier_eV": 2.18, "hse06_band_gap_eV": 3.14, "interface_energy_J_per_m2": 0.97, "interface_energy_with_no_reservoir_J_per_m2": 1.19, "values_are": "means over the cells", "cells_without_a_result": 0, "barrier_standard_error_eV": 0.27, "barrier_standard_error_is": "from the 0.27 eV by which such a contact's cells usually scatter", "chemical_potentials_against_the_elements_eV": {"Si": -0.36, "C": -0.36, "Ti": -0.29, "Sb": -0.87}, "cells": [{"contact_face": "(210)", "contact_strains_percent": [5.8, 2.4], "area_angstrom2": 65.5, "formula": "C73Sb11Si72Ti38", "electron_barrier_eV": 0.96, "hole_barrier_eV": 2.18, "interface_energy_J_per_m2": 0.97, "rough_electron_barrier_at_the_opposite_face_eV": 0.82, "k_mesh": [6, 2, 1], "largest_force_eV_per_angstrom": 0.09, "relaxation_settled": true, "thickest_mixed_layer_angstrom": 0.2, "contact_atoms": 49, "contact_atoms_over_3.6_angstrom_from_the_semiconductors": 30, "structure_from_the_learned_potential": {"lattice_angstrom": [[0.0, 5.327, 0.0], [-12.303, 0.0, 0.0], [4.1, -1.044, 36.286]], "species": ["Ti", "Ti", "Ti", "Ti", "Sb", "Ti", "Ti", "Sb", "Sb", "Ti", "Ti", "Ti", "Ti", "Ti", "Ti", "Ti", "C", "C", "C", "C", "C", "C", "C", "C", "Si", "Si", "Si", "Si", "Si", "Si", "Si", "Si", "C", "C", "C", "C", "C", "C", "C", "C", "Si", "Si", "Si", "Si", "Si", "Si", "Si", "Si", "C", "C", "C", "C", "C", "C", "C", "C", "Si", "Si", "Si", "Si", "Si", "Si", "Si", "Si", "C", "C", "C", "C", "C", "C", "C", "C", "Si", "Si", "Si", "Si", "Si", "Si", "Si", "Si", "C", "C", "C", "C", "C", "C", "C", "C", "Si", "Si", "Si", "Si", "Si", "Si", "Si", "Si", "C", "C", "C", "C", "C", "C", "C", "C", "Si", "Si", "Si", "Si", "Si", "Si", "Si", "Si", "C", "C", "C", "C", "C", "C", "C", "C", "Si", "Si", "Si", "Si", "Si", "Si", "Si", "Si", "C", "C", "C", "C", "C", "C", "C", "C", "Si", "Si", "Si", "Si", "Si", "Si", "Si", "Si", "C", "C", "C", "C", "C", "C", "C", "C", "Si", "Si", "Si", "Si", "Si", "Si", "Si", "Si", "Ti", "Ti", "Ti", "C", "Ti", "Ti", "Ti", "Ti", "Sb", "Sb", "Ti", "Ti", "Sb", "Ti", "Ti", "Ti", "Ti", "Sb", "Ti", "Ti", "Ti", "Sb", "Ti", "Ti", "Ti", "Sb", "Ti", "Ti", "Ti", "Sb", "Ti", "Ti", "Ti", "Sb"], "cartesian_positions_angstrom": [[-6.096, 1.632, -14.773], [-11.079, 2.76, -14.903], [-11.08, 0.102, -14.761], [-1.88, 4.178, -14.617], [-4.816, 4.32, -14.438], [-7.866, 4.431, -14.333], [-3.404, 1.682, -14.16], [-8.803, 1.755, -13.896], [-12.239, 3.86, -12.766], [-1.399, 1.062, -12.123], [-6.175, 3.403, -12.07], [-3.058, 3.582, -12.024], [-4.67, 0.775, -11.991], [-10.777, 1.013, -11.94], [-9.355, 3.588, -11.939], [-7.662, 0.776, -11.762], [-3.068, 5.321, -10.48], [-4.613, 2.632, -10.468], [-6.144, 5.27, -10.428], [-7.694, 2.627, -10.429], [-1.596, 2.658, -10.413], [-9.241, 5.319, -10.412], [-10.712, 2.658, -10.344], [-0.01, 0.134, -10.348], [-1.51, 4.456, -9.803], [-4.598, 4.4, -9.782], [-3.074, 1.752, -9.758], [-6.13, 1.759, -9.758], [-10.815, 4.459, -9.757], [-7.695, 4.377, -9.744], [-0.019, 1.865, -9.722], [-9.232, 1.762, -9.694], [-1.542, 4.446, -7.899], [-4.609, 4.423, -7.899], [-6.148, 1.759, -7.886], [-3.09, 1.761, -7.88], [-7.69, 4.427, -7.877], [-10.77, 4.452, -7.87], [-0.007, 1.811, -7.842], [-9.213, 1.764, -7.838], [-3.069, 3.544, -7.253], [-1.539, 0.89, -7.243], [-4.61, 0.87, -7.242], [-6.145, 3.538, -7.246], [-9.237, 3.552, -7.23], [-10.776, 0.897, -7.226], [-0.008, 3.572, -7.224], [-7.683, 0.875, -7.228], [-12.305, 3.562, -5.341], [-1.539, 0.888, -5.353], [-9.228, 3.555, -5.349], [-10.766, 0.892, -5.344], [-6.149, 3.544, -5.361], [-7.685, 0.882, -5.348], [-3.074, 3.549, -5.361], [-4.614, 0.88, -5.357], [-10.767, 4.444, -4.715], [-12.306, 1.78, -4.72], [-7.687, 4.435, -4.719], [-9.227, 1.776, -4.719], [-4.611, 4.434, -4.723], [-6.149, 1.77, -4.72], [-1.54, 4.442, -4.718], [-3.075, 1.773, -4.724], [-10.765, 4.44, -2.836], [-12.303, 1.776, -2.836], [-7.69, 4.44, -2.836], [-9.227, 1.776, -2.836], [-4.614, 4.44, -2.836], [-6.152, 1.776, -2.836], [-1.538, 4.44, -2.836], [-3.076, 1.776, -2.836], [-9.227, 5.327, -2.205], [-10.765, 2.664, -2.205], [-6.152, 5.327, -2.205], [-7.69, 2.664, -2.205], [-3.076, 5.327, -2.205], [-4.614, 2.664, -2.205], [0.0, 0.0, -2.205], [-1.538, 2.664, -2.205], [-9.227, 5.327, -0.312], [-10.765, 2.664, -0.312], [-6.152, 5.327, -0.312], [-7.69, 2.664, -0.312], [-3.076, 5.327, -0.312], [-4.614, 2.664, -0.312], [0.0, 0.0, -0.312], [-1.538, 2.664, -0.312], [-10.765, 4.44, 0.312], [-12.303, 1.776, 0.312], [-7.69, 4.44, 0.312], [-9.227, 1.776, 0.312], [-4.614, 4.44, 0.312], [-6.152, 1.776, 0.312], [-1.538, 4.44, 0.312], [-3.076, 1.776, 0.312], [-10.765, 4.44, 2.199], [-12.303, 1.776, 2.199], [-7.69, 4.44, 2.199], [-9.227, 1.776, 2.199], [-4.614, 4.44, 2.199], [-6.152, 1.776, 2.199], [-1.538, 4.44, 2.199], [-3.076, 1.776, 2.199], [-12.303, 3.552, 2.83], [-1.538, 0.888, 2.83], [-9.227, 3.552, 2.83], [-10.765, 0.888, 2.83], [-6.152, 3.552, 2.83], [-7.69, 0.888, 2.83], [-3.076, 3.552, 2.83], [-4.614, 0.888, 2.83], [-12.305, 3.554, 4.731], [-1.544, 0.888, 4.737], [-9.224, 3.556, 4.724], [-10.763, 0.89, 4.725], [-6.146, 3.556, 4.73], [-7.682, 0.895, 4.728], [-3.078, 3.547, 4.738], [-4.614, 0.884, 4.738], [-10.762, 4.441, 5.336], [-12.304, 1.774, 5.337], [-7.686, 4.446, 5.336], [-9.222, 1.78, 5.336], [-4.611, 4.435, 5.361], [-6.144, 1.785, 5.353], [-1.544, 4.438, 5.35], [-3.086, 1.773, 5.362], [-7.685, 4.454, 7.224], [-9.219, 1.785, 7.227], [-12.302, 1.765, 7.231], [-10.757, 4.44, 7.233], [-6.14, 1.795, 7.254], [-1.543, 4.432, 7.256], [-4.612, 4.436, 7.274], [-3.095, 1.772, 7.278], [-10.762, 2.657, 7.836], [-9.214, 0.012, 7.841], [-12.298, 5.317, 7.852], [-1.54, 2.641, 7.852], [-7.682, 2.685, 7.857], [-6.154, 0.018, 7.852], [-3.081, 5.323, 7.897], [-4.623, 2.675, 7.942], [-10.772, 2.644, 9.729], [-7.685, 2.714, 9.745], [-6.16, 0.046, 9.731], [-9.209, 0.023, 9.744], [-1.539, 2.602, 9.743], [-12.299, 5.291, 9.752], [-3.09, 5.322, 9.826], [-4.634, 2.705, 9.916], [-10.724, 4.417, 10.29], [-1.541, 4.355, 10.312], [-9.212, 1.81, 10.339], [-12.3, 1.749, 10.368], [-7.67, 4.491, 10.393], [-3.051, 1.78, 10.461], [-6.222, 1.779, 10.464], [-4.672, 4.554, 10.467], [-0.002, 5.125, 12.123], [-10.709, 2.703, 12.256], [-9.366, 0.145, 12.284], [-4.745, 4.885, 12.356], [-2.696, 5.133, 12.396], [-1.444, 2.451, 12.469], [-4.63, 2.717, 12.431], [-6.625, 0.329, 12.869], [-7.915, 3.022, 12.983], [-11.4, 0.959, 14.259], [-4.347, 0.492, 14.352], [-12.228, 3.593, 14.752], [-2.931, 3.206, 14.864], [-5.942, 2.996, 14.936], [-9.123, 4.484, 15.05], [-9.0, 1.803, 15.155], [-1.734, 0.559, 15.278], [-6.654, 0.384, 15.984], [-11.717, 0.486, 16.866], [-7.38, 3.075, 17.132], [-4.254, 1.81, 17.092], [-10.5, 3.174, 17.233], [-4.205, 4.49, 17.142], [-1.166, 3.269, 17.208], [-9.136, 0.49, 17.65], [-1.851, 0.578, 18.343], [-6.836, 0.442, 18.888], [-2.531, 3.258, 19.49], [-11.755, 1.872, 19.551], [-5.482, 3.133, 19.388], [-11.777, 4.529, 19.507], [-8.571, 3.111, 19.418], [-4.286, 0.46, 19.77], [-9.322, 0.425, 20.478]]}, "structure_relaxed_in_r2scan": {"lattice_angstrom": [[0.0, 5.327, 0.0], [-12.303, 0.0, 0.0], [4.057, -1.023, 36.279]], "species": ["Ti", "Ti", "Ti", "Ti", "Sb", "Ti", "Ti", "Sb", "Sb", "Ti", "Ti", "Ti", "Ti", "Ti", "Ti", "Ti", "C", "C", "C", "C", "C", "C", "C", "C", "Si", "Si", "Si", "Si", "Si", "Si", "Si", "Si", "C", "C", "C", "C", "C", "C", "C", "C", "Si", "Si", "Si", "Si", "Si", "Si", "Si", "Si", "C", "C", "C", "C", "C", "C", "C", "C", "Si", "Si", "Si", "Si", "Si", "Si", "Si", "Si", "C", "C", "C", "C", "C", "C", "C", "C", "Si", "Si", "Si", "Si", "Si", "Si", "Si", "Si", "C", "C", "C", "C", "C", "C", "C", "C", "Si", "Si", "Si", "Si", "Si", "Si", "Si", "Si", "C", "C", "C", "C", "C", "C", "C", "C", "Si", "Si", "Si", "Si", "Si", "Si", "Si", "Si", "C", "C", "C", "C", "C", "C", "C", "C", "Si", "Si", "Si", "Si", "Si", "Si", "Si", "Si", "C", "C", "C", "C", "C", "C", "C", "C", "Si", "Si", "Si", "Si", "Si", "Si", "Si", "Si", "C", "C", "C", "C", "C", "C", "C", "C", "Si", "Si", "Si", "Si", "Si", "Si", "Si", "Si", "Ti", "Ti", "Ti", "C", "Ti", "Ti", "Ti", "Ti", "Sb", "Sb", "Ti", "Ti", "Sb", "Ti", "Ti", "Ti", "Ti", "Sb", "Ti", "Ti", "Ti", "Sb", "Ti", "Ti", "Ti", "Sb", "Ti", "Ti", "Ti", "Sb", "Ti", "Ti", "Ti", "Sb"], "cartesian_positions_angstrom": [[-6.122, 1.623, -14.636], [-11.088, 2.731, -14.886], [-11.092, 0.049, -14.728], [-1.916, 4.137, -14.597], [-4.811, 4.327, -14.416], [-7.874, 4.323, -14.319], [-3.409, 1.706, -14.13], [-8.865, 1.656, -13.89], [-12.262, 3.832, -12.748], [-1.444, 1.06, -12.096], [-6.152, 3.458, -12.001], [-3.08, 3.563, -11.998], [-4.654, 0.811, -11.951], [-10.775, 1.014, -11.899], [-9.308, 3.562, -11.918], [-7.648, 0.815, -11.747], [-3.056, 5.326, -10.46], [-4.601, 2.64, -10.451], [-6.137, 5.277, -10.421], [-7.694, 2.639, -10.417], [-1.588, 2.659, -10.384], [-9.248, 5.332, -10.403], [-10.723, 2.662, -10.334], [-0.018, 0.112, -10.34], [-1.512, 4.458, -9.796], [-4.59, 4.41, -9.789], [-3.065, 1.756, -9.757], [-6.127, 1.764, -9.775], [-10.813, 4.458, -9.77], [-7.7, 4.4, -9.763], [-0.019, 1.849, -9.729], [-9.235, 1.773, -9.707], [-1.539, 4.448, -7.889], [-4.608, 4.429, -7.897], [-6.148, 1.764, -7.892], [-3.089, 1.765, -7.871], [-7.69, 4.433, -7.884], [-10.77, 4.454, -7.873], [-0.003, 1.81, -7.841], [-9.213, 1.769, -7.842], [-3.068, 3.548, -7.254], [-1.537, 0.893, -7.244], [-4.61, 0.876, -7.246], [-6.146, 3.544, -7.257], [-9.235, 3.557, -7.241], [-10.773, 0.898, -7.233], [-0.005, 3.572, -7.229], [-7.683, 0.88, -7.238], [-12.304, 3.563, -5.34], [-1.54, 0.89, -5.349], [-9.228, 3.555, -5.349], [-10.766, 0.892, -5.343], [-6.15, 3.546, -5.36], [-7.684, 0.883, -5.348], [-3.075, 3.551, -5.356], [-4.616, 0.882, -5.353], [-10.766, 4.445, -4.719], [-12.305, 1.782, -4.723], [-7.688, 4.436, -4.724], [-9.227, 1.776, -4.724], [-4.613, 4.435, -4.726], [-6.15, 1.771, -4.723], [-1.54, 4.444, -4.721], [-3.076, 1.776, -4.726], [-10.765, 4.44, -2.836], [-12.303, 1.776, -2.836], [-7.69, 4.44, -2.836], [-9.227, 1.776, -2.836], [-4.614, 4.44, -2.836], [-6.152, 1.776, -2.836], [-1.538, 4.44, -2.836], [-3.076, 1.776, -2.836], [-9.227, 5.327, -2.205], [-10.765, 2.664, -2.205], [-6.152, 5.327, -2.205], [-7.69, 2.664, -2.205], [-3.076, 5.327, -2.205], [-4.614, 2.664, -2.205], [0.0, 0.0, -2.205], [-1.538, 2.664, -2.205], [-9.227, 5.327, -0.312], [-10.765, 2.664, -0.312], [-6.152, 5.327, -0.312], [-7.69, 2.664, -0.312], [-3.076, 5.327, -0.312], [-4.614, 2.664, -0.312], [0.0, 0.0, -0.312], [-1.538, 2.664, -0.312], [-10.765, 4.44, 0.312], [-12.303, 1.776, 0.312], [-7.69, 4.44, 0.312], [-9.227, 1.776, 0.312], [-4.614, 4.44, 0.312], [-6.152, 1.776, 0.312], [-1.538, 4.44, 0.312], [-3.076, 1.776, 0.312], [-10.765, 4.44, 2.199], [-12.303, 1.776, 2.199], [-7.69, 4.44, 2.199], [-9.227, 1.776, 2.199], [-4.614, 4.44, 2.199], [-6.152, 1.776, 2.199], [-1.538, 4.44, 2.199], [-3.076, 1.776, 2.199], [-12.303, 3.552, 2.83], [-1.538, 0.888, 2.83], [-9.227, 3.552, 2.83], [-10.765, 0.888, 2.83], [-6.152, 3.552, 2.83], [-7.69, 0.888, 2.83], [-3.076, 3.552, 2.83], [-4.614, 0.888, 2.83], [-12.301, 3.551, 4.725], [-1.54, 0.888, 4.729], [-9.223, 3.552, 4.72], [-10.759, 0.888, 4.72], [-6.145, 3.552, 4.724], [-7.68, 0.891, 4.724], [-3.072, 3.547, 4.728], [-4.611, 0.882, 4.73], [-10.759, 4.439, 5.342], [-12.298, 1.772, 5.34], [-7.684, 4.442, 5.339], [-9.219, 1.776, 5.342], [-4.607, 4.431, 5.359], [-6.14, 1.781, 5.354], [-1.537, 4.439, 5.349], [-3.083, 1.773, 5.359], [-7.68, 4.446, 7.221], [-9.214, 1.778, 7.231], [-12.295, 1.767, 7.226], [-10.754, 4.438, 7.233], [-6.135, 1.787, 7.248], [-1.537, 4.436, 7.24], [-4.603, 4.431, 7.258], [-3.09, 1.772, 7.261], [-10.756, 2.657, 7.849], [-9.209, 0.002, 7.852], [-12.296, 5.32, 7.861], [-1.537, 2.646, 7.84], [-7.672, 2.676, 7.865], [-6.144, 0.008, 7.85], [-3.073, 5.325, 7.89], [-4.615, 2.67, 7.941], [-10.753, 2.651, 9.738], [-7.67, 2.703, 9.747], [-6.139, 0.025, 9.714], [-9.194, 0.014, 9.758], [-1.532, 2.628, 9.704], [-12.293, 5.308, 9.751], [-3.073, 5.33, 9.793], [-4.621, 2.692, 9.925], [-10.731, 4.43, 10.309], [-1.538, 4.363, 10.33], [-9.194, 1.81, 10.351], [-12.312, 1.775, 10.398], [-7.646, 4.48, 10.404], [-3.014, 1.784, 10.483], [-6.209, 1.75, 10.476], [-4.638, 4.554, 10.456], [0.001, 5.134, 12.125], [-10.719, 2.73, 12.236], [-9.357, 0.128, 12.282], [-4.735, 4.879, 12.319], [-2.672, 5.176, 12.421], [-1.452, 2.463, 12.54], [-4.644, 2.79, 12.506], [-6.626, 0.369, 12.935], [-7.895, 3.082, 13.024], [-11.41, 0.992, 14.254], [-4.403, 0.413, 14.358], [-12.243, 3.607, 14.774], [-2.984, 3.207, 14.893], [-5.94, 3.006, 14.99], [-9.204, 4.506, 15.03], [-9.009, 1.803, 15.157], [-1.768, 0.562, 15.207], [-6.686, 0.388, 16.02], [-11.755, 0.5, 16.863], [-7.42, 3.081, 17.157], [-4.288, 1.802, 17.124], [-10.536, 3.172, 17.235], [-4.254, 4.472, 17.169], [-1.188, 3.256, 17.222], [-9.156, 0.466, 17.647], [-1.884, 0.572, 18.326], [-6.887, 0.416, 18.905], [-2.59, 3.257, 19.487], [-11.797, 1.886, 19.565], [-5.522, 3.125, 19.408], [-11.824, 4.528, 19.493], [-8.632, 3.105, 19.432], [-4.294, 0.468, 19.785], [-9.382, 0.404, 20.495]]}}], "notes_on_the_results": {"notes": ["the search could add or remove atoms at the chemical potentials given, as if from a reservoir, and the interface energy includes what that gained; had the two crystals been their only source, with pure elements left over, the same cells would give 1.19 J/m², or less if those elements reacted in turn"]}, "run_times": ["structure search with the learned potential PET-MAD (194 atoms): 802 s on 16 vCPUs (Intel Xeon).", "r²SCAN relaxation in our DFT code (194 atoms): 314 s on 16 vCPUs (AMD EPYC).", "r²SCAN single point in our DFT code (194 atoms): 843 s on 16 vCPUs (Intel Xeon)."]}